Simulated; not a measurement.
{"subject": "Segregation of Al in place of Si to the (211) twin boundary of WSi2 (C11b)", "series": ["Guests in place of Si at the (211) twin boundary of WSi2 (C11b), in which the guest changes", "Al in place of Si at the grain boundaries of WSi2 (C11b), in which the boundary changes"], "method": "Plane-wave PAW r²SCAN, at a cutoff of 330 eV, with no spin–orbit coupling, zero-point energy or entropy. The periodic cell has 162 sites and one guest for every 0.85 nm² of the boundary, 8.4 Å from its images. Its size is fixed, and its second boundary, whose atoms are held, is 12.9 Å away. The learned potential PET-MAD proposed forms at the boundary from 47 starts. r²SCAN relaxed 6 of those forms, mostly the likeliest to be lowest. The perfect crystal, in a cell of 81 sites, was searched likewise. Throughout, the perfect crystal included, the guest replaces one Si atom. It may prefer another sort of site, which isn't compared here. A guest beside a vacancy wasn't tried, and a large one may lie lower there. Relaxations ran to 0.015 eV/Å, looser than the program's default, on 4 k-points with a Gaussian smearing of 0.25 eV. Each energy is a single point on 27 k-points, at a smearing of 0.15 eV, with a search for lower electronic states, extrapolated to no smearing. In those the program solves a few k-points and interpolates to the rest, which isn't its default, and the search's trials take a coarser mesh. The other cells' meshes are about as dense. The other methods are such single points on r²SCAN's lowest structures, scaled to their own volume of WSi2: PBEsol (330 eV, lengths × 0.9988) and RPBE (330 eV, lengths × 1.011). Neighbours are an element's atoms up to 1.25 times as far as its nearest. A segregation energy is a form's energy less that of the guest's lowest form in the perfect crystal, so a negative one means that the boundary binds it. The perfect crystal's lowest form was also relaxed in r²SCAN in a cell of 432 sites. That changes its lowest energy by -0.07 eV in r²SCAN, -0.06 eV in PBEsol and -0.06 eV in RPBE, and the segregation energies count from there. Whether the guest would dissolve or precipitate isn't tested.", "known_errors": "In our tests on 6 cases in conducting compounds, twice the area moved the lowest segregation energy by 0.03 eV on average (3% of the mean size, and at most 0.05 eV), and the change in the work of separation by 0.02 eV on average (2% of the mean size, and at most 0.03 eV). Harder searches on other potentials found a form over 0.05 eV lower, in the bulk or at the boundary, in 1 of 20 random cases, and on the faces in 1 of 20. The wider cells were of NiAl, RuAl and TiN, the searches were in those, ZrN and TaN, and neither had a silicide or an antisite. In MoSi2 and WSi2 a defect's energy can converge slowly with the cell's size. So a weak binding's sign may differ at a lower coverage. ", "lab_check": "Too few measurements could be compared to pass or fail our segregation energies in conducting compounds. Against the only one, a loosely measured free energy in NiAl, r²SCAN bound the guest too strongly, by 438% of the measured size.", "clean_boundary": {"method": "r²SCAN", "crystal": "C11b", "disorientation_deg": 42.16, "energy_J_m2": 1.596, "excess_volume_A": 0.22, "work_of_separation_J_m2": 3.33, "roomiest_hole_radius_A": 2.23, "roomiest_hole_radius_in_the_bulk_A": 1.74, "repeat_in_coincidence_cells": 1, "found_by": "A search of 1,173 trials on interatomic potentials, ranked by the learned PET-MAD, varied the grains' slide, the boundary's number of atoms and its repeat, at the crystal's composition. r²SCAN relaxed the lowest candidates, and this is the lowest of those that ended soundly, or the simplest that ties with it."}, "in_the_perfect_crystal": [{"form": "in place of Si", "r²SCAN": {"site_without_the_guest": {"neighbours": "9 Si at a mean 2.88 Å and 5 W at a mean 2.61 Å", "Voronoi_volume_A3": 13.4}, "guest_to_neighbours_A": {"Si": [2.57, 2.61, 2.61, 2.61, 2.61, 3.19, 3.19, 3.19, 3.19], "W": [2.63, 2.66, 2.66, 2.66, 2.66]}, "guest_Voronoi_volume_A3": 13.6, "largest_move_of_the_host_A": 0.04, "guest_Bader_charge_e": 2.08}}], "at_the_boundary": [{"form": "in place of Si, on the plane (the roomiest site)", "such_places_per_nm2": 3.51, "r²SCAN": {"site_without_the_guest": {"neighbours": "7 Si at a mean 2.82 Å and 6 W at a mean 2.87 Å", "Voronoi_volume_A3": 15.3}, "guest_to_neighbours_A": {"Si": [2.55, 2.68, 2.69, 2.7, 2.7, 3.16, 3.16], "W": [2.69, 2.7, 2.74, 2.79, 3.22, 3.22]}, "guest_Voronoi_volume_A3": 15.5, "largest_move_of_the_host_A": 0.07, "guest_Bader_charge_e": 1.97, "segregation_energy_eV": -0.57}}, {"form": "in place of Si, 2.5 Å from the plane", "such_places_per_nm2": 7.02, "r²SCAN": {"site_without_the_guest": {"neighbours": "8 Si at a mean 2.84 Å and 5 W at a mean 2.64 Å", "Voronoi_volume_A3": 13.9}, "guest_to_neighbours_A": {"Si": [2.57, 2.58, 2.63, 2.68, 2.73, 3.02, 3.11, 3.21], "W": [2.63, 2.64, 2.69, 2.73, 2.77]}, "guest_Voronoi_volume_A3": 14.2, "largest_move_of_the_host_A": 0.05, "guest_Bader_charge_e": 2.03, "segregation_energy_eV": 0.0}}, {"form": "in place of Si, 2.0 Å from the plane", "such_places_per_nm2": 7.02, "r²SCAN": {"site_without_the_guest": {"neighbours": "5 Si at a mean 2.57 Å and 5 W at a mean 2.61 Å", "Voronoi_volume_A3": 13.4}, "guest_to_neighbours_A": {"Si": [2.42, 2.56, 2.6, 2.6, 2.64], "W": [2.63, 2.64, 2.66, 2.66, 2.74]}, "guest_Voronoi_volume_A3": 13.7, "largest_move_of_the_host_A": 0.07, "guest_Bader_charge_e": 2.07, "segregation_energy_eV": 0.1}}, {"form": "in place of Si, 1.2 Å from the plane", "such_places_per_nm2": 7.02, "r²SCAN": {"site_without_the_guest": {"neighbours": "5 Si at a mean 2.59 Å and 4 W at a mean 2.59 Å", "Voronoi_volume_A3": 13.9}, "guest_to_neighbours_A": {"Si": [2.48, 2.53, 2.59, 2.65, 2.67, 3.06, 3.08], "W": [2.56, 2.63, 2.68, 2.74]}, "guest_Voronoi_volume_A3": 14.3, "largest_move_of_the_host_A": 0.1, "guest_Bader_charge_e": 1.99, "segregation_energy_eV": 0.12}}, {"form": "in place of Si, 3.4 Å from the plane", "such_places_per_nm2": 7.02, "r²SCAN": {"site_without_the_guest": {"neighbours": "5 Si at a mean 2.58 Å and 5 W at a mean 2.60 Å", "Voronoi_volume_A3": 13.2}, "guest_to_neighbours_A": {"Si": [2.52, 2.56, 2.58, 2.58, 2.63], "W": [2.63, 2.63, 2.65, 2.66, 2.67]}, "guest_Voronoi_volume_A3": 13.4, "largest_move_of_the_host_A": 0.05, "guest_Bader_charge_e": 2.1, "segregation_energy_eV": 0.18}}, {"form": "in place of Si, on the plane (the tightest site)", "such_places_per_nm2": 3.51, "r²SCAN": {"site_without_the_guest": {"neighbours": "5 Si at a mean 2.59 Å and 4 W at a mean 2.48 Å", "Voronoi_volume_A3": 13.2}, "guest_to_neighbours_A": {"Si": [2.42, 2.42, 2.54, 2.74, 2.74], "W": [2.51, 2.54, 2.56, 2.56]}, "guest_Voronoi_volume_A3": 13.6, "largest_move_of_the_host_A": 0.07, "guest_Bader_charge_e": 2.03, "segregation_energy_eV": 0.38}}], "lowest_form": {"segregation_energy_eV": {"r²SCAN": -0.57, "PBEsol": -0.51, "RPBE": -0.46}, "agreement": "The methods agree on the sign. In r²SCAN, PBEsol and RPBE the boundary binds the guest. They span 0.11 eV, or 19% of the largest."}, "cohesion": {"method": "The cell is parted at the weakest cut that was found for the clean boundary (others may be as weak) by 13 Å of vacuum, with a dipole correction, and relaxed. The change in the work of separation is the guest's energy on the faces less that in its lowest form at the boundary (Rice and Wang's measure), so a positive one strengthens it and a negative one embrittles it. This is ideal brittle parting, with no plasticity, and it matters only as far as the guest gathers there. r²SCAN relaxed 3 of the potential's forms on the faces.", "lab_check": "Too few measurements could be compared to pass or fail our changes to cohesion in conducting compounds. r²SCAN had the right sign for 0 of 2 guests that mechanical tests find to strengthen NiAl's boundaries, or for 2 of 2 with the guest left where the cut finds it. No other compound was checked.", "with_the_guest_in_its_lowest_form_on_or_just_under_either_face": {"form": "in place of Si, 1.2 Å beneath the outermost plane of a face that ends in Si, though open to the vacuum", "r²SCAN": {"site_without_the_guest": {"neighbours": "4 Si at a mean 2.59 Å and 4 W at a mean 2.61 Å"}, "guest_to_neighbours_A": {"Si": [2.5, 2.58, 2.61, 2.74], "W": [2.66, 2.69, 2.7, 2.79]}, "largest_move_of_the_host_A": 0.13, "guest_Bader_charge_e": 1.93, "change_in_work_function_eV": -0.02, "segregation_energy_eV": 0.15}, "change_in_work_of_separation_eV_per_guest": {"r²SCAN": 0.72, "PBEsol": 0.59, "RPBE": 0.6}, "at_this_coverage": {"r²SCAN": {"J_m2": 0.13, "percent_of_the_clean_work": 4.1}}, "agreement": "The methods agree on the sign. In r²SCAN, PBEsol and RPBE it raises the work of separation of the boundary. They span 0.13 eV, or 18% of the largest."}, "with_the_guest_left_where_that_cut_finds_it": {"form": "in place of Si, 0.8 Å beneath the outermost plane of a face that ends in Si, though open to the vacuum", "r²SCAN": {"site_without_the_guest": {"neighbours": "4 Si at a mean 2.55 Å and 4 W at a mean 2.62 Å"}, "guest_to_neighbours_A": {"Si": [2.48, 2.5, 2.57, 2.73], "W": [2.64, 2.69, 2.71, 2.81]}, "largest_move_of_the_host_A": 0.08, "guest_Bader_charge_e": 1.94, "change_in_work_function_eV": -0.04, "segregation_energy_eV": 0.21}, "change_in_work_of_separation_eV_per_guest": {"r²SCAN": 0.78, "PBEsol": 0.66, "RPBE": 0.67}, "at_this_coverage": {"r²SCAN": {"J_m2": 0.15, "percent_of_the_clean_work": 4.4}}, "agreement": "The methods agree on the sign. In r²SCAN, PBEsol and RPBE it raises the work of this parting, which isn't the easiest. They span 0.12 eV, or 15% of the largest."}}, "structure": {"about": "The lowest form at the boundary, relaxed in r²SCAN, in Å, from the guest outwards. The boundary is normal to z.", "cell": [[9.336, 3.967, 0.0], [-2.873, 7.935, 0.0], [0.0, 0.0, 25.862]], "atoms": "Al 0.00 0.00 0.00; Si 2.20 -1.28 0.00; Si -1.81 -1.55 -1.23; Si -1.81 -1.55 1.23; W -1.91 1.04 -1.60; W -1.91 1.04 1.60; Si 0.32 2.40 1.21; Si 0.32 2.40 -1.21; W 2.44 1.24 0.00; W 0.22 -2.78 0.00; Si 0.98 -1.77 2.42; Si 0.98 -1.77 -2.42; W 1.03 0.78 2.95; W 1.03 0.78 -2.95; Si -1.11 -0.61 -3.43; Si -1.11 -0.61 3.43; Si 3.18 -0.35 1.98; Si 3.18 -0.35 -1.98; Si -2.82 2.68 0.00; Si -1.14 1.93 3.87; Si -1.14 1.93 -3.87; Si 2.13 3.94 0.00; W -1.12 -3.18 -2.97; W -1.12 -3.18 2.97; Si -4.02 -0.35 -2.00; Si -4.02 -0.35 2.00; Si -2.16 -3.97 0.00; Si -1.86 3.62 -2.00; Si -1.86 3.62 2.00; Si 3.14 2.19 2.44; Si 3.14 2.19 -2.44; W 3.17 -2.96 1.57; W 3.17 -2.96 -1.57; Si 1.04 3.35 3.42; Si 1.05 3.35 -3.42; W -4.81 1.22 0.00; Si 4.39 2.69 0.00; W -4.00 -2.95 -1.57; W -4.00 -2.95 1.57; Si -4.04 2.20 -2.46; Si -4.04 2.19 2.46; Si 1.75 -0.89 4.84; Si 1.75 -0.89 -4.84; Si -3.29 -2.04 -3.87; Si -3.29 -2.04 3.87; W -3.29 0.53 -4.36; W -3.29 0.53 4.36; Si 5.36 -1.56 1.22; Si 5.36 -1.56 -1.22; Si -0.42 -2.31 -5.27; Si -0.42 -2.31 5.27; Si 1.73 1.66 5.27; Si 1.73 1.66 -5.27; W -0.42 0.26 -5.77; W -0.42 0.26 5.77; W 1.74 -3.44 4.35; W 1.74 -3.44 -4.35; Si 3.89 -2.04 3.86; Si 3.89 -2.04 -3.86; W 3.89 0.53 4.34; W 3.89 0.53 -4.34; W 3.19 4.75 2.97; W 3.19 4.75 -2.97; Si -3.26 -4.58 -3.43; Si -3.26 -4.58 3.43; Si -3.28 3.08 -4.85; Si -3.28 3.08 4.84; Si -2.57 -1.14 -6.24; Si -2.57 -1.14 6.24; Si -0.41 2.83 6.23; Si -0.41 2.83 -6.23; Si 3.90 3.08 4.84; Si 3.90 3.08 -4.84; Si -2.57 1.40 6.70; Si -2.57 1.40 -6.70; W -2.57 -3.71 -5.77; W -2.57 -3.71 5.77; W 1.74 4.23 5.77; W 1.74 4.23 -5.77; W 2.46 0.00 7.16; W 2.46 0.00 -7.16; Si 2.45 -2.57 6.70; Si 2.46 -2.57 -6.70; Si -5.45 1.66 -5.27; Si -5.45 1.66 5.27; Si 0.31 -1.39 7.66; Si 0.31 -1.39 -7.66; Si 4.61 -1.14 6.23; Si 4.62 -1.14 -6.23; Si 0.30 1.15 8.09; Si 0.30 1.15 -8.09; W 0.31 -3.97 7.17; W 0.31 -3.97 -7.17; Si 4.61 1.40 6.70; Si 4.61 1.40 -6.70; Si 2.46 2.57 7.66; Si 2.46 2.57 -7.66; W -4.72 0.00 7.17; W -4.72 0.00 -7.17; Si -1.86 -2.82 8.09; Si -1.86 -2.82 -8.09; W -1.85 -0.27 -8.59; W -1.85 -0.27 8.59; W 0.30 3.70 -8.59; W 0.30 3.70 8.59; Si -4.72 2.57 7.67; Si -4.72 2.57 -7.67; Si -1.84 2.31 -9.07; Si -1.84 2.31 9.07; Si 3.18 -1.66 -9.07; Si 3.18 -1.66 9.07; Si 2.45 5.12 8.09; Si 2.45 5.12 -8.09; W 1.01 -0.52 9.97; W 1.01 -0.52 -9.98; Si 1.00 -3.09 9.51; Si 1.00 -3.09 -9.51; Si -4.00 -1.66 -9.07; Si -4.00 -1.66 9.07; Si 3.15 0.87 9.51; Si 3.15 0.87 -9.51; W 5.33 -0.27 -8.59; W 5.33 -0.27 8.59; Si -4.03 0.87 9.51; Si -4.03 0.87 -9.51; Si -1.10 -1.93 10.49; Si -1.10 -1.93 -10.49; Si 1.06 2.04 10.49; Si 1.06 2.04 -10.49; W -1.14 -4.49 9.98; W -1.14 -4.49 -9.98; Si -1.12 0.61 10.94; Si -1.12 0.61 -10.94; W 3.16 3.45 9.97; W 3.16 3.45 -9.98; W -3.27 -0.76 11.36; W -3.27 -0.76 -11.36; W -1.12 3.21 11.36; W -1.12 3.21 -11.36; Si -3.27 -3.36 10.94; Si -3.27 -3.36 -10.94; Si 1.03 4.58 10.94; Si 1.03 4.58 -10.94; Si 1.72 -2.15 11.72; Si 1.72 -2.15 -11.72; W 3.91 -0.76 11.36; W 3.91 -0.76 -11.36; Si 6.08 -1.93 10.49; Si 6.08 -1.93 -10.49; Si -3.30 1.82 11.72; Si -3.30 1.82 -11.72; Si 3.88 1.82 11.72; Si 3.88 1.82 -11.72; W -0.33 -0.95 12.93; Si -0.16 1.54 12.93; Si 2.07 0.28 12.93; Si -2.31 -2.42 12.93; W 1.82 3.02 12.93; Si -0.08 -3.69 12.93; Si -5.11 0.27 12.93; Si 4.87 -2.42 12.93; W -2.49 -4.92 12.93"}, "run_times": ["relaxations with the learned potential PET-MAD, which propose the guest's sites, 3 runs (81 to 162 atoms): 28 to 168 s each on 16 vCPUs (AMD EPYC, Intel Xeon).", "r²SCAN relaxation, 16 runs (81 to 162 atoms): 40 to 262 s each on 8 vCPUs (AMD EPYC, Intel Xeon).", "r²SCAN single point, with a search for lower electronic states, in the DFT code, 4 runs (81 atoms): 146 to 256 s each on 8 vCPUs (AMD EPYC).", "PBEsol stresses of the perfect crystal, for its lattice, in the DFT code (3 atoms): 22 s on 16 vCPUs (AMD EPYC).", "PBEsol single point, with a search for lower electronic states, in the DFT code, 4 runs (81 atoms): 87 to 115 s each on 8 vCPUs (AMD EPYC).", "RPBE stresses of the perfect crystal, for its lattice, in the DFT code (3 atoms): 25 s on 16 vCPUs (AMD EPYC).", "RPBE single point, with a search for lower electronic states, in the DFT code, 4 runs (81 atoms): 85 to 165 s each on 8 vCPUs (AMD EPYC).", "r²SCAN single point, with a search for lower electronic states, in the DFT code, 3 runs (162 to 432 atoms): 28 to 53 s each on one H100.", "r²SCAN single point, with a search for lower electronic states, in the DFT code, 8 runs (162 atoms): 259 to 1,851 s each on 16 vCPUs (AMD EPYC, Intel Xeon).", "PBEsol single point, with a search for lower electronic states, in the DFT code, 3 runs (162 atoms): 351 to 542 s each on 16 vCPUs (AMD EPYC, Intel Xeon).", "PBEsol single point, with a search for lower electronic states, in the DFT code, 2 runs (162 atoms): 17 to 22 s each on one H200.", "RPBE single point, with a search for lower electronic states, in the DFT code, 3 runs (162 atoms): 161 to 1,188 s each on 16 vCPUs (AMD EPYC, Intel Xeon).", "RPBE single point, with a search for lower electronic states, in the DFT code, 4 runs (162 to 432 atoms): 19 to 31 s each on one H100.", "r²SCAN single point, with a search for lower electronic states, in the DFT code (162 atoms): 35 s on one H200.", "r²SCAN relaxation (432 atoms): 23 s on one H100.", "PBEsol single point, with a search for lower electronic states, in the DFT code, 2 runs (432 atoms): 21 to 29 s each on one H100."]}